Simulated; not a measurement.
{"formula": "KBaNbS4", "space_group": "Pnma", "property": "band gap", "method": {"name": "HSE06, without phonons or spin–orbit coupling, but for the values that name the coupling", "program": "dft", "known_error": "In our tests on 150 semiconductors to which it gave 1 to 4 eV, HSE06 missed the measured gap by 0.3 eV on average, and was up to about 1 eV too narrow in ionic ones."}, "structure": {"cell": {"a": 9.184, "b": 6.949, "c": 12.521}, "sites": [["K", "4c", 0.136, 0.25, 0.0823], ["Ba", "4c", 0.4749, 0.25, 0.8253], ["Nb", "4c", 0.2326, 0.25, 0.4239], ["S", "4c", 0.305, 0.25, 0.5976], ["S", "4c", 0.4849, 0.25, 0.0875], ["S", "8d", 0.1732, 0.0109, 0.8426]], "relaxed_in": "r²SCAN+rVV10", "starting_structure": "a calculated one from the Materials Project"}, "values": {"band_gap_eV": 2.97, "gap_type": "direct", "valence_top_at": "Γ", "conduction_bottom_at": "Γ", "least_direct_gap_eV": 2.97, "band_gap_with_spin_orbit_eV": 2.97}, "ground_state": {"method": "r²SCAN+rVV10", "program": "dft", "energy_above_hull_meV_per_atom": 0, "band_gap_eV": 2.38, "magnetic_order": "none"}, "notes_on_the_results": {"notes": ["Spin–orbit coupling doesn't change the gap in r²SCAN on this structure, and so is taken not to change HSE06's."]}, "run_times": {"this_property": ["HSE06 single point with band energies (28 atoms, 12 k-points, bands at 8 k-points): 54 s on 32 vCPUs (AMD EPYC).", "r²SCAN single point (28 atoms, 12 k-points): 21 s on 4 vCPUs (AMD EPYC).", "r²SCAN single point (28 atoms, 48 k-points): 17 s on 16 vCPUs (AMD EPYC).", "r²SCAN single point with band energies (28 atoms, 12 k-points, bands at 44 k-points): 20 s on 16 vCPUs (AMD EPYC).", "r²SCAN single point with band energies (28 atoms, 12 k-points, bands at 4 k-points): 24 s on 4 vCPUs (AMD EPYC).", "r²SCAN+SOC single point with band energies (28 atoms, 12 k-points, with a search for the band edges over many further k-points): 42 s on 16 vCPUs (AMD EPYC).", "Together these used 53 vCPU-minutes.", "Of these, the runs added for a study of the band edges with spin–orbit coupling (methods run: r²SCAN, r²SCAN+SOC) used 24 vCPU-minutes.", "A calculation may also rest on runs that weren't added for it."]}}